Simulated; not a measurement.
{"formula": "MnFe2Ga3", "space_group": "Cmmm", "property": "plasma frequency and Fermi velocity", "method": {"name": "r²SCAN", "program": "The DFT code and BoltzTraP2 26.3.1", "known_error": "In our tests on 28 metals, its plasma frequencies missed the measured ones by 13% in the median and were mostly too high, most of all in the magnets Fe and FeSn, at 1.7 and 2.6 times the measured."}, "notes": ["BoltzTraP2 interpolated the bands from 551 irreducible k-points. The sums over the Fermi surface are at 300 K, without spin–orbit coupling. The plasma frequency is Drude's, unscreened. All electrons are taken to have one mean free path λ, which isn't calculated. Correlations that make electrons heavier are left out.", "These are the figures of the magnetic order that is given, and can change much with that order.", "The remaining notes are on the crystal's structure and ground state.", "r²SCAN puts the magnetic metals Cr, Fe and Co too low in energy beside many of their compounds, so one that has been made can seem unstable, most of all where that element is among its competing phases.", "r²SCAN can give a metal moments that are too large, or that the real one lacks, and can choose the wrong order."], "values": {"plasma_frequency_eV": 2.86, "rms_fermi_velocity_1e5_m_per_s": 3.05, "resistivity_times_mean_free_path_1e-16_ohm_m2": 20.0, "lowest_plasma_frequency_eV": 2.57, "highest_plasma_frequency_eV": 3.07, "resistivity_times_mean_free_path_along_best_axis_1e-16_ohm_m2": 18.2, "resistivity_times_mean_free_path_along_worst_axis_1e-16_ohm_m2": 23.4}, "structure": {"cell": {"a": 3.744, "b": 11.332, "c": 3.743}, "sites": [["Mn", "2a", 0, 0, 0], ["Fe", "4i", 0, 0.3296, 0], ["Ga", "2c", 0.5, 0, 0.5], ["Ga", "4j", 0, 0.167, 0.5]], "relaxed_in": "r²SCAN", "starting_structure": "a calculated one from the Alexandria database"}, "ground_state": {"method": "r²SCAN", "program": "dft", "energy_above_hull_meV_per_atom": 9, "magnetic_order": "antiferromagnetic"}, "notes_on_the_results": {"notes": ["The plasma frequency is 3.07 eV along a, 2.92 along c and 2.57 along b, with a root mean square of 2.86. On their own k-mesh, these sums have 0.45 states per eV and atom at the Fermi level.", "The resistivity times λ is 18.2 × 10⁻¹⁶ Ω m² along c, 19.2 along a and 23.4 along b, with a harmonic mean of 20.0."]}, "run_times": {"this_property": ["r²SCAN single point with band energies, 5 runs (12 atoms, 600 k-points, spin-polarised): from 19 s (bands at 88 k-points) to 57 s (bands at 551 k-points) on 16 vCPUs (AMD EPYC), summing to 2.9 min.", "BoltzTraP2, band interpolation and Boltzmann transport, 3 runs (12 atoms, 12 bands): from 4 s (88 irreducible k-points) to 7 s (551 irreducible k-points) on 4 vCPUs, summing to 15 s.", "Together these used 47 vCPU-minutes."]}}